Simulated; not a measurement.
{"material": "amorphous B₄₅N₄₀H₁₀C₅ at 2.497 g/cm³", "nominal_atomic_percent": {"B": 45.0, "C": 5.0, "H": 10.0, "N": 40.0}, "how_its_cells_were_made": "Learned potentials (NEPs) cooled 6 melts of about 108 atoms (starting temperature 3800 to 4000 K) at 8.3 to 35 K/ps, at the stated density. Of several coolings of each, the amorphous one of lowest energy was annealed by the learned potential PET-MAD. The amorphous ones were 6 from NEP89. VASP, in r²SCAN+rVV10 without spin, then relaxed each glass's atoms at 0 K. Springs hindered gas molecules from forming while it was hot. The density is an input. So fast a quench leaves far more dangling bonds than a real film has, and the composition may really crystallise or unmix.", "cell": "Number 6 of 6. One cell's values scatter about the glass's.", "atoms_in_the_cell": {"B": 50, "C": 5, "H": 11, "N": 43}, "structure": {"method": "A learned potential's quench, last relaxed in r²SCAN+rVV10 by our DFT code.", "cubic_cell_side_angstrom": 9.311, "positions_angstrom": {"B": [[2.08, 9.02, 6.29], [4.91, 3.82, 1.72], [3.67, 7.57, 5.06], [0.51, 4.03, 9.08], [0.83, 2.48, 7.05], [3.99, 6.09, 2.86], [9.2, 2.58, 2.03], [3.76, 0.7, 4.81], [8.28, 7.13, 6.71], [3.25, 8.37, 2.9], [1.43, 7.04, 6.84], [0.89, 3.43, 4.15], [0.53, 4.88, 6.56], [3.9, 6.4, 7.49], [5.41, 8.35, 2.89], [7.51, 3.12, 2.75], [1.18, 1.59, 9.29], [0.11, 1.09, 3.96], [6.25, 1.14, 5.35], [4.57, 2.93, 5.54], [7.42, 4.67, 9.06], [2.01, 8.84, 8.95], [1.05, 0.14, 1.95], [6.13, 0.43, 9.11], [4.27, 7.78, 0.48], [2.59, 5.71, 8.88], [7.63, 4.23, 4.24], [5.01, 5.29, 8.83], [8.09, 8.99, 5.63], [4.87, 5.04, 6.88], [2.36, 3.47, 5.25], [5.5, 2.86, 8.42], [8.88, 6.33, 0.78], [0.15, 0.0, 7.51], [9.1, 5.01, 2.48], [2.16, 4.44, 1.94], [6.25, 5.59, 6.16], [3.15, 3.34, 0.31], [1.55, 6.78, 2.45], [5.98, 7.93, 6.1], [4.19, 5.3, 5.34], [1.13, 8.38, 4.39], [8.22, 2.03, 9.03], [6.8, 7.08, 9.28], [6.41, 5.73, 2.69], [6.52, 1.33, 1.58], [5.53, 1.68, 3.25], [6.42, 3.38, 6.01], [8.04, 2.68, 4.58], [3.73, 0.98, 8.99]], "C": [[6.59, 7.25, 3.1], [2.61, 0.95, 5.76], [4.94, 1.72, 4.7], [2.24, 2.32, 6.33], [1.71, 8.32, 2.89]], "H": [[2.11, 2.86, 4.12], [5.44, 8.08, 8.21], [7.49, 3.27, 7.6], [6.9, 7.16, 4.15], [8.29, 8.37, 0.61], [4.12, 8.56, 6.92], [2.9, 2.59, 7.15], [7.52, 7.66, 2.68], [3.14, 2.48, 2.32], [3.88, 3.9, 3.84], [1.53, 5.39, 4.74]], "N": [[3.36, 3.38, 1.91], [1.11, 0.16, 0.53], [1.23, 4.54, 5.23], [7.66, 4.78, 2.84], [0.14, 2.31, 4.72], [0.78, 3.9, 2.66], [4.24, 7.74, 2.04], [6.89, 6.85, 6.37], [5.13, 3.42, 6.85], [6.41, 5.69, 9.12], [0.14, 2.62, 0.49], [4.05, 8.72, 4.11], [3.98, 6.36, 9.13], [6.73, 4.58, 5.29], [5.13, 1.37, 8.67], [9.15, 9.1, 4.62], [4.48, 7.69, 6.5], [0.23, 6.3, 2.06], [7.35, 0.97, 0.43], [2.56, 5.78, 2.47], [2.04, 7.74, 5.48], [2.41, 6.21, 7.56], [0.49, 3.84, 7.51], [1.99, 4.52, 0.27], [7.16, 2.22, 5.75], [4.07, 6.33, 4.41], [4.68, 3.84, 0.03], [6.59, 9.08, 5.49], [0.12, 6.31, 6.7], [5.13, 5.15, 2.41], [3.42, 8.87, 9.16], [6.06, 2.71, 2.2], [5.79, 0.48, 2.5], [5.78, 8.2, 9.16], [8.12, 7.41, 0.3], [0.42, 1.24, 2.58], [1.43, 8.58, 7.59], [0.09, 1.43, 7.85], [8.41, 8.58, 6.96], [2.68, 2.0, 9.16], [3.78, 3.96, 4.86], [7.13, 3.23, 8.57], [8.73, 5.02, 0.16]]}}, "density": {"method": "It's an input.", "g_per_cm3": 2.5}, "pressure": {"method": "The static pressure at that density, in r²SCAN+rVV10 by our DFT code.", "known_error": "It was within 1.5 GPa of VASP's in 19 films. It depends on the quench, and isn't a prediction of a deposited film's stress.", "gpa": -2.1}, "thermal_conductivity": {"method": "Calculated by the harmonic theory of Allen and Feldman, in r²SCAN+rVV10 without spin, by our plane-wave PAW DFT code. That relaxed the cell's atoms again at its volume, to 0.003 eV/Å, and found its force constants by perturbation theory, at 500 eV and the k-point (¼, ¼, ¼). They were interpolated to 4×4×4 wavevectors, with the long-ranged forces of the Born charges. A mode's diffusivity sums its couplings to the others by the heat flux, and we gave that sum's delta function a Gaussian's standard deviation of 2.3 meV, which is four spacings of the lower half of the modes. The modes have Bose–Einstein statistics, and the structure is frozen at every temperature. Anharmonicity, the long free paths of sound waves, any electrons' heat and a film's interfaces are left out.", "known_error": "It failed its check, and can read far too low. For 17 films of silicon nitride, silicon and carbon at room temperature, it gave a median 0.7 of the measured value, and 0.4 to 1.0 for eight in ten. It told them apart no better than one constant does. Hydrogenated silicon came out at a third of the measured value, and a bulk diamond-like carbon at under a tenth. Three carbon films read 0.8 to 1.5 at room temperature, and 0.4 to 0.9 at 100 K.", "cautions": ["Some of these results are doubtful; see the notes after them."], "at_300_k_w_per_m_k": 1.71, "along_x_y_and_z_at_300_k_w_per_m_k": [1.74, 2.09, 1.29], "by_temperature_w_per_m_k": {"100 K": 0.457, "150 K": 0.814, "200 K": 1.16, "250 K": 1.46, "300 K": 1.71, "400 K": 2.08, "500 K": 2.33, "600 K": 2.5}, "notes_on_the_results": {"cautions": ["In this cell, halving or doubling the Gaussian changes the value at 100 K by 25%."]}}, "dielectric_response": {"method": "Perturbation theory in r²SCAN+rVV10 by our DFT code, on a shifted 2×2×2 mesh, with the ions' part from the harmonic modes at Γ. One soft mode can dominate that part in a cell.", "known_error": "These weren't checked against measurements, and defect levels in a quenched cell's gap can inflate them. In 16 cells the electronic constant was a median 7% above that of a method in VASP, and the static one 11%.", "electronic_dielectric_constant": 4.89, "static_dielectric_constant": 8.69, "mean_born_charges_e": {"B": 1.87, "C": -1.49, "H": 0.27, "N": -2.07}}, "run_times": ["r²SCAN+rVV10 relaxation, perturbation theory with a field and Allen–Feldman sums in our DFT code (109 atoms): 429 s on 16 vCPUs (AMD EPYC)."]}